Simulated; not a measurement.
{"property": "core-level binding energies and their shifts (XPS)", "molecule": "SiHMe3", "molecule_name": "trimethylsilane", "structure_from": "One conformer of a single free molecule, which r²SCAN+rVV10 in our DFT code relaxed from the learned potential OrbMol's. Some such vapours are largely dimers, and some of these compounds may never have been made.", "series": ["Core levels of trimethylsilyl compounds, Me3SiX, as free molecules, changing the group X", "Core levels of the methylsilanes, as free molecules, changing the number of methyl groups"], "definition": "A binding energy is the energy that takes one electron out of that atom's core shell, with the other electrons relaxed and the nuclei held, as in the main line of an X-ray photoelectron spectrum (XPS). It counts from the vacuum level. A shift is this line less the other, so that a positive one is a higher binding energy. Its initial-state part is the change in the depth of the shell's Kohn–Sham level without a hole, and its final-state part is the rest, which is negative where the hole is better screened. Satellites, multiplets and vibrations are left out.", "method": "Plane-wave PAW DFT in VASP 6.6.1, in r²SCAN, HSE06, RPBE and PBEsol, all on that one structure, with a cutoff of 450 eV, real-space projectors, Gaussian smearing of 0.05 eV and a cube 15 Å wide, with the Coulomb kernel cut off. The PAW files are Si_GW, H and C. Each energy is the difference of two self-consistent total energies, with and without the hole (ΔSCF). The hole is spherical and has no spin, and the rest of the core is frozen. The runs have no spin. The electron leaves the molecule. With a hole the bands' fillings are held, with few or no empty bands, so VASP's warnings of too few bands and of their order are expected. The energy is minimised until a step gains under 3 meV, or for at most 40 steps (twice, if those still gain over 30), in PBEsol from the ground state's orbitals, and then in each other functional from the last one's. That aims at the state which grows out of the ground state, though where the hole pulls an empty level down, electrons can drift into it. Charges are Bader's, from critic2, and count the hole's own. They're only a rough guide to a shift, since a hole makes its atom's basin swell, and the border between two atoms of one element moves easily.", "scale": "The calculation gives only differences, so each functional is made to match one measured line of each element, which no shift depends on: Si 2p3/2 at 107.1 eV in SiH4 gas (our estimate from the 107.3 eV that Ozaki et al., 2016 give for Si 2p, which we take for the doublet's centre); C 1s at 290.84 eV in CH4 gas (as given by Wang and Chong, 2025).", "known_errors": "Our lab check was on free molecules. r²SCAN missed 90 measured shifts between two gases or two atoms of one by 0.14 eV on average, or 7% of their mean size (HSE06 by 0.16 eV, RPBE by 0.21 eV and PBEsol by 0.17 eV), and by 0.8 at most, and had the right sign in 86 of the 86 of 0.2 eV or more. That met our own marks. On the molecules by which we chose the PAW files, r²SCAN's shifts differed on average from those of all-electron PySCF, whose whole core relaxes, by 0.18 eV for Si (7%; 6 molecules; 0.11 eV in the final-state part alone) and 0.05 eV for C (1%; 10 molecules; 0.03 eV in the final-state part alone). A line also depends on its structure: bonds 0.02 Å shorter moved one molecule's Hf 4f by 0.22 eV.", "second_code": "PySCF repeated the shifts on the same structures, also with a spherical hole that has no spin, but always in the line's own shell, and with the whole core relaxed. Its r²SCAN has all electrons, scalar relativity (X2C), and Dyall's triple-zeta basis, with its core functions on the hole's atom. That missed 84 of our check's measured shifts by 0.14 eV on average, or 7%, where VASP's r²SCAN missed them by 0.13. Its CCSD(T) correlates the valence of a Hartree–Fock state, in which our own script holds the hole as a fixed potential. It has no relativity, and def2-TZVP, which is uncontracted on the hole's atom. That missed 59 of our check's measured shifts by 0.07 eV on average, or 3%, where VASP's r²SCAN missed them by 0.10.", "lines": [{"line": "Si 2p3/2", "atom": "Si1", "which_is": "Si bonded to H and 3 C", "atoms_like_it_with_itself": 1, "bond_lengths_ang": {"H": [1.49], "C": [1.87, 1.87, 1.87]}, "binding_energy_eV": {"r²SCAN": 105.97, "HSE06": 105.98, "RPBE": 105.92, "PBEsol": 105.99}, "shifts": [{"from": "free SiH4's Si bonded to 4 H", "eV": {"r²SCAN": -1.13, "HSE06": -1.12, "RPBE": -1.18, "PBEsol": -1.11}, "initial-state_part_in_r²SCAN_eV": -0.65, "final-state_part_in_r²SCAN_eV": -0.48}], "that_shift_in_PySCF": {"eV": {"r²SCAN": -1.18, "CCSD(T)": -1.1}}, "in_r²SCAN": {"bader_charge_without_and_with_the_hole_e": [2.76, 1.76]}}, {"line": "C 1s", "atom": "C2", "which_is": "C bonded to 3 H and Si", "atoms_like_it_with_itself": 3, "bond_lengths_ang": {"H": [1.09, 1.09, 1.09], "Si": [1.87]}, "binding_energy_eV": {"r²SCAN": 289.92, "HSE06": 289.94, "RPBE": 289.91, "PBEsol": 289.98}, "shifts": [{"from": "free CH4's C bonded to 4 H", "eV": {"r²SCAN": -0.92, "HSE06": -0.9, "RPBE": -0.93, "PBEsol": -0.85}, "initial-state_part_in_r²SCAN_eV": -0.11, "final-state_part_in_r²SCAN_eV": -0.81}], "that_shift_in_PySCF": {"eV": {"r²SCAN": -0.93, "CCSD(T)": -0.93}}, "in_r²SCAN": {"bader_charge_without_and_with_the_hole_e": [-0.76, -1.4]}}], "agreement_of_the_functionals": {"shifts_whose_sign_they_agree_on": 2, "shifts_whose_sign_they_disagree_on": 0, "their_mean_span": "0.08 eV, or 7% of the shifts' mean size"}, "structure": {"about": "In Å. The atoms with lines are numbered.", "atoms": ["Si1 0.00 0.00 0.00", "C2 0.40 1.77 0.45", "H -1.47 -0.20 0.13", "C 0.87 -1.17 1.17", "H 0.58 -0.99 2.20", "H 1.95 -1.05 1.11", "H 0.64 -2.21 0.93", "H 0.10 2.00 1.47", "H -0.11 2.47 -0.21", "H 1.47 1.96 0.37", "C 0.51 -0.35 -1.77", "H 0.00 0.31 -2.47", "H 1.58 -0.22 -1.90", "H 0.26 -1.38 -2.05"]}, "run_times": ["a molecule's ground state and core hole in PySCF, in r²SCAN, 2 runs (14 atoms): 126 to 132 s each on 16 vCPUs (AMD EPYC, Intel Xeon).", "a molecule's ground state and core hole in PySCF, in CCSD(T), 2 runs (14 atoms): 312 to 362 s each on 16 vCPUs (AMD EPYC, Intel Xeon)."]}